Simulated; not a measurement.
{"formula": "CsCuCdS2", "space_group": "Cmme", "property": "orbital make-up of the electronic states", "method": {"name": "r²SCAN+rVV10, with Löwdin's projections of the states", "program": "our DFT code", "known_error": "In our tests on 61 crystals, our DFT code and VASP agreed within 0.05 eV on a centre and 1 point on a share nine times in ten, but another choice of orbitals often changes a share by 10 to 60% of itself, and typically moves a centre by 0.1 eV, or by 0.3 for an early metal's d and 0.7 for a metal's p."}, "notes": ["Our DFT code projects the states on free atoms' orbitals, made orthogonal by Löwdin's method, and our own script averages over energy, so counts and shares are approximate.", "A shell's centre is the mean energy of the middle 80% of its filled states, over all its element's atoms, and its marks are the means around their 10% and 90% points. Its count includes its share of the bonds, so a formally empty shell has one too.", "In our tests against measurement (in arXiv:1505.05245 and arXiv:2007.11150), r²SCAN put the d states of Zn and Cd 1.6 to 3.2 eV too high.", "Energies are from the valence-band top, and states are counted down to −12 eV, or −17 for Cs 5p, Cd 4d and S 3p. A shell may have gaps between its marks, so its centre is a mean and needn't be a level. Weight in a distant band can pull a mark far out, and the centre too.", "The shares of the highest filled and the lowest empty state are means over any states that are degenerate with them. Those within 0.3 eV can differ, since a flatter band nearby can outweigh that state.", "The empty d shell of Cs isn't projected on, so the other atoms' shares take in part of that weight.", "These states are calculated without spin–orbit coupling, which would split Cs 5p.", "The remaining notes are on the crystal's structure and ground state.", "r²SCAN+rVV10 puts Cu's and Ag's filled d levels too high, so such a compound's gap is typically 0.6 to 1.1 eV too narrow, and can close."], "caution": "Some of these results are doubtful; see the notes after them.", "structure": {"cell": {"a": 6.429, "b": 14.149, "c": 5.778}, "sites": [["Cs", "4g", 0, 0.25, 0.2408], ["Cu", "4c", 0, 0, 0], ["Cd", "4b", 0.25, 0, 0.5], ["S", "8m", 0, 0.1059, 0.7353]], "relaxed_in": "r²SCAN+rVV10", "starting_structure": "a calculated one, made by putting other elements into a structure from the Materials Project or the Crystallography Open Database and relaxing it with the learned potential PET-OMat"}, "values": {"filled_shells": {"Cs 5p": {"electrons_per_atom": 6.0, "centre_eV": -8.34, "lower_mark_eV": -8.7, "upper_mark_eV": -7.9}, "Cu 3d": {"electrons_per_atom": 9.7, "centre_eV": -1.38, "lower_mark_eV": -3.0, "upper_mark_eV": -0.5}, "Cd 4d": {"electrons_per_atom": 10.0, "centre_eV": -8.12, "lower_mark_eV": -8.5, "upper_mark_eV": -7.8}, "S 3p": {"electrons_per_atom": 5.2, "centre_eV": -2.45, "lower_mark_eV": -4.6, "upper_mark_eV": -0.6}}, "shares_within_0.3_eV_of_the_valence_band_top_percent": {"Cu 3d": 53, "S 3p": 37, "Cd 4d": 1, "the rest": 9}, "shares_within_0.3_eV_of_the_conduction_band_bottom_percent": {"S 3p": 11, "Cu 3d": 5, "the rest": 84}, "shares_of_the_highest_filled_state_percent": {"Cu 3d": 53, "S 3p": 35, "Cd 4d": 1, "the rest": 11}, "shares_of_the_lowest_empty_state_percent": {"S 3p": 12, "Cu 3d": 11, "the rest": 77}}, "ground_state": {"method": "r²SCAN+rVV10", "program": "our DFT code", "energy_above_hull_meV_per_atom": 2, "magnetic_order": "none"}, "notes_on_the_results": {"notes": ["The highest energy at which Cs 5p holds most of the states is −8.31 eV, with no empty range between that and the next filled states.", "The rest of the states lies in shells that aren't named, such as most elements' outer s, or in no orbital, as between the atoms. At the conduction-band bottom it is so large that the named shells are a poor description. Most metals' empty p shells aren't projected on, so their neighbours' counts and shares take in part of that weight."]}, "run_times": {"this_property": ["Our DFT code, r²SCAN+rVV10 single point with density of states (10 atoms, 5×5×5 k-mesh, 10×10×10 k-mesh for the density of states): 15 s on 16 vCPUs (AMD EPYC)."]}}